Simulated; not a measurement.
{"formula": "ZrSe", "space_group": "Pnma", "property": "optical response and colour of a metal", "method": {"name": "r²SCAN", "program": "dft", "known_error": "In our tests on 21 metals, its reflectance near 633 nm missed the measured one by 4 percentage points in the median, but by 19 to 28 in copper, TiN and AuAl₂, and in an earlier test by 38 in VN."}, "notes": ["The spectrum is that of independent particles, without local fields or spin–orbit coupling. The free electrons' damping isn't calculated, but taken as 0.1 eV. The transitions between bands are smeared by 0.1 eV, and their lifetimes, which would smooth peaks and dips, are left out.", "A reflectance is a flat surface's at normal incidence, and the colour is that of its mirror reflection in daylight. They and ε are means over polarisations. The film is free-standing and has that mean ε, and the sunlight is AM1.5G. The sphere is far smaller than the wavelength, and a value for a range is a mean over photon energy.", "The lowest plasmon is taken as the first energy at which ε₁ rises through zero with an ε₂ under 2, or under 5 if that zero is sharp. The strongest peak of energy loss can lie far higher. Over 8 eV ε₁ often grazes zero, so the plasmon can be many eV wide, and another zero could have counted. Its energy hasn't been tested against measurement."], "values": {"unscreened_plasma_energy_of_free_electrons_eV": 2.2, "least_unscreened_plasma_energy_over_polarisations_eV": 1.63, "polarisation_of_plasmon_and_onset": "along a", "lowest_plasmon_eV": 19.38, "interband_onset_eV": null, "reflectance_percent": {"450 nm": 40, "550 nm": 44, "633 nm": 45, "650 nm": 45}, "permittivity_at_633_nm": {"ε1": 4.8, "ε2": 15}, "interband_ε2": {"0.5 eV": 26, "0.75 eV": 25, "1 eV": 29, "1.25 eV": 25, "1.5 eV": 20, "2 eV": 15, "3 eV": 11, "5 eV": 7.4}, "colour_CIELAB": {"L*": 72, "a*": -1, "b*": 4, "C*": 4}, "sunlight_absorbed_by_an_opaque_piece_percent": 52, "daylight_through_a_10_nm_film_percent": 32, "width_of_hyperbolic_range_eV": 0.0, "absorption_of_a_small_sphere_in_water_um2_per_um3": {"400 to 700 nm": 16, "700 to 1350 nm": 5.4}, "mean_interband_ε2_from_800_to_2500_nm": 25}, "structure": {"cell": {"a": 7.129, "b": 3.555, "c": 6.483}, "sites": [["Zr", "4c", 0.0063, 0.25, 0.2005], ["Se", "4c", 0.2187, 0.25, 0.5763]], "relaxed_in": "r²SCAN", "starting_structure": "a guess, made by putting other elements into a known structure and scaling its cell"}, "ground_state": {"method": "r²SCAN", "program": "dft", "energy_above_hull_meV_per_atom": 82, "magnetic_order": "none"}, "notes_on_the_results": {"notes": ["The free electrons' plasma energy is 2.20 eV (2.4 along a, 2.4 along b and 1.6 along c). The plasmon is given for light polarised along a, where the crystal conducts best. That polarisation's ε₁ first rises through zero at 0.47 eV, but with an ε₂ of 27 that is too damped to count as a plasmon. The lowest zero that is sharp, or has little loss, is the plasmon at 19.38 eV.", "Up to 8 eV, the mean ε₂ of the transitions between bands has local peaks of 29 at 1.0 eV and 11 at 6.6 eV. For light polarised along a, the ε₂ of the transitions between bands is already over 1 at 0.3 eV, the lowest energy that is looked at, so no onset is given. A clear window, in which it stays under 1 just above the plasmon, is looked for only where the plasmon lies under 5 eV.", "At 633 nm, by axis, ε is 8.1 + 10i along a, −0.29 + 13i along b and 6.5 + 22i along c. Depending on the polarisation, it reflects 37% along a, 47% along b and 51% along c, a contrast of 14 points.", "The absorption of a small sphere of it in water has no strong, clear peak between 0.5 and 5 eV. The sphere's plasmon needs ε₁ near −3.5 and a small ε₂.", "From 1.10 eV to 2.03 eV, ε₁ is negative for one polarisation and positive for another, and that is the widest of several such stretches. But to count as hyperbolic it has to be larger in size than ε₂ in both, and no such range is 0.05 eV wide. Within that stretch it comes nearest at 1.64 eV, where ε is 5.5 + 11i along a, −7.1 + 17i along b and 11 + 21i along c.", "The remaining notes are on the crystal's structure and ground state.", "The crystal lies 82 meV per atom above another structure of this formula, one from the Materials Project in space group P-6m2."]}, "run_times": {"this_property": ["r²SCAN single point with independent-particle optics (8 atoms, 360 k-points, 68 empty bands): 33 min on 4 vCPUs (AMD EPYC)."]}}